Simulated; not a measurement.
{"formula": "AuBe", "space_group": "P2_13", "property": "Mössbauer parameters", "of": {"nucleus": "197Au"}, "method": {"name": "r²SCAN", "program": "dft", "known_error": "Those of linear gold(I) were 11 to 38% too small, and those of square-planar gold(III) up to 1.9 mm/s off, most of all where the measured one is near zero."}, "notes": ["Spin–orbit coupling is left out, which can move the gradients at and beside Au. In our tests it moved some heavy elements' by next to nothing, and Bi's in Bi₂Se₃ by over half."], "caution": "The crystal's structure or ground state is in some doubt; see the notes after the results.", "values": {"sites": {"Au": {"isomer_shift_mm_per_s": null, "quadrupole_splitting_mm_per_s": -0.51, "Vzz_1e21_V_per_m2": -4.78, "asymmetry": 0, "Vzz_axis": "along ⟨111⟩ (towards a neighbouring Be)"}}}, "structure": {"cell": {"a": 4.687}, "sites": [["Au", "4a", 0.0956, 0.0956, 0.0956], ["Be", "4a", 0.4039, 0.4039, 0.4039]], "relaxed_in": "r²SCAN", "starting_structure": "a measured one from the Crystallography Open Database"}, "ground_state": {"method": "r²SCAN", "program": "dft", "energy_above_hull_meV_per_atom": 0, "magnetic_order": "none"}, "notes_on_the_results": {"notes": ["The parameters are for atoms at rest. Velocities are for the γ ray of 77.3 keV. The splitting has the sign of eQVzz, for the ground level's tabulated quadrupole moment Q of +547 mb (Stone, IAEA, INDC(NDS)-0833, 2021).", "At Au the isomer shift comes out as +2.45 mm/s.", "By Löwdin's projections in the DFT code, Au's d orbitals hold 9.49 electrons, and dxy + dx²−y² − (dxz + dyz)/2 − dz² is +0.03, with z along the axis of Vzz. These counts move charge from anions to cations, so they compare only between sites with like neighbours, and to about 0.03 electron. A positive imbalance makes Vzz more positive, but uneven p orbitals, which aren't counted, often outweigh it.", "The isomer shift is against a source in Pt, from the density at the nucleus by a straight line that is fitted to the measured shifts of 12 sites. It misses those by nearly a fifth of their range, so the shift isn't given as a value.", "The remaining notes are on the crystal's structure and ground state.", "Learned potentials relaxed some other structures of this formula and put them higher, and DFT didn't calculate them, so one may still be lower."]}, "run_times": {"this_property": ["r²SCAN single point with electric field gradients (8 atoms, 4,000 k-points): 52 s on 4 vCPUs (Intel Xeon).", "r²SCAN single point with electric field gradients on a coarser k-mesh as a check (8 atoms, 2,000 k-points): 36 s on 4 vCPUs (Intel Xeon).", "r²SCAN single point (8 atoms, 864 k-points): 11 s on 4 vCPUs (AMD EPYC).", "Together these used 6.6 vCPU-minutes."]}}